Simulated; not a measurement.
{"formula": "Sr2Au3Ga4Bi", "space_group": "P-4m2", "property": "relaxed structure and formation energy", "method": {"name": "r²SCAN", "program": "dft", "known_error": "On alloys and other crystals with few anions or none in our tests, it missed measured formation enthalpies by 0.05 eV per atom and volumes by 1.5% on average. Its competing phases and elements may have used any of our builds. Put on one zero, their energies agreed within 0.13 meV per atom in nine of ten, but about one magnetic run in fifty ended in another state."}, "notes": ["A learned potential took the relaxation's first steps, and DFT finished it. No distortion of lower symmetry was looked for, except any that an order of spins or orbitals brings, so the crystal may be unstable against one.", "The values with spin–orbit coupling rest on a further run, with no atom moved. All the others leave it out.", "The hull is built from a list of measured and predicted phases of these elements, in the same method. Most of those were relaxed by a learned potential and then loosely by DFT, which in a few left the potential's cell as it was.", "In our tests the cohesive energies of 22 transition metals missed by 0.4 eV per atom on average, and a compound carries its elements' errors in proportion.", "Without spin–orbit coupling, which lowers free atoms of Tl, Pb, Bi and Po, the cohesive energy is too high.", "The states at the Fermi level are averaged over about 0.1 eV.", "A label such as Au1 counts that element's sites, in the structure's order.", "Our list of phases has no other structure of this formula, so none was compared."], "structure": {"cell": {"a": 4.546, "c": 11.048}, "sites": [["Sr", "2g", 0, 0.5, 0.2624], ["Au", "1a", 0, 0, 0], ["Au", "2g", 0, 0.5, 0.6191], ["Ga", "1c", 0.5, 0.5, 0.5], ["Ga", "1d", 0, 0, 0.5], ["Ga", "2g", 0, 0.5, 0.8474], ["Bi", "1b", 0.5, 0.5, 0]], "relaxed_in": "r²SCAN", "before_relaxation": {"source": "a calculated one from the Alexandria database", "space_group": "P-4m2", "cell": {"a": 4.575, "c": 11.272}, "sites": [["Sr", "2g", 0, 0.5, 0.2629], ["Au", "1a", 0, 0, 0], ["Au", "2g", 0, 0.5, 0.6209], ["Ga", "1c", 0.5, 0.5, 0.5], ["Ga", "1d", 0, 0, 0.5], ["Ga", "2g", 0, 0.5, 0.8472], ["Bi", "1b", 0.5, 0.5, 0]]}}, "values": {"formation_energy_eV_per_atom": -0.556, "energy_above_hull_meV_per_atom": 47, "cohesive_energy_eV_per_atom": 3.31, "band_gap_eV": 0.0, "states_at_fermi_level_per_eV_per_atom": 0.32, "unenhanced_sommerfeld_coefficient_mJ_per_K2_per_mol_of_atoms": 0.76, "density_g_per_cm3": 9.12, "volume_Å3_per_atom": 22.83, "magnetic_order": "none", "formation_energy_with_spin_orbit_eV_per_atom": -0.559, "band_gap_with_spin_orbit_eV": 0.0, "states_at_fermi_level_with_spin_orbit_per_eV_per_atom": 0.34, "dimensions_of_bonding": 3, "is_polar": false, "nearest_neighbours_Å": {"Au–Ga": 2.52, "Ga–Bi": 2.83, "Sr–Ga": 3.44}, "neighbours": {"Sr": "8 Ga (4 at 3.44 and 4 at 3.47 Å), 6 Au (4 at 3.47 and 2 at 3.68 Å) and 2 Bi at 3.68 Å", "Au1": "4 Ga at 2.83 Å, 4 Bi at 3.21 Å and 4 Sr at 3.68 Å [distorted cuboctahedron]", "Au2": "5 Ga (1 at 2.52 and 4 at 2.63 Å) and 4 Sr at 3.47 Å", "Ga1 and Ga2": "4 Au at 2.63 Å, 4 Ga at 3.21 Å and 4 Sr at 3.47 Å", "Ga3": "3 Au (1 at 2.52 and 2 at 2.83 Å), 2 Bi at 2.83 Å and 4 Sr at 3.44 Å", "Bi": "4 Ga at 2.83 Å, 4 Au at 3.21 Å and 4 Sr at 3.68 Å [distorted cuboctahedron]"}, "lowest_mixture_of_other_formulas": [{"formula": "SrAuGa3", "space_group": "Cmcm", "share_of_atoms": 0.333, "formation_energy_eV_per_atom": -0.593, "structure_is_by_analogy": true}, {"formula": "SrAuBi", "space_group": "P6_3/mmc", "share_of_atoms": 0.3, "formation_energy_eV_per_atom": -0.846}, {"formula": "AuGa2", "space_group": "Fm-3m", "share_of_atoms": 0.2, "formation_energy_eV_per_atom": -0.225, "structure_is_from": "the Materials Project"}, {"formula": "SrAu2Ga2", "space_group": "P4/nmm", "share_of_atoms": 0.167, "formation_energy_eV_per_atom": -0.64, "structure_is_from": "the Materials Project"}], "energy_above_that_mixture_meV_per_atom": 47}, "notes_on_the_results": {"notes": ["The formation energy is relative to fcc Sr (ferromagnetic in r²SCAN, unlike the real metal; the moments lower that metal by about 8 meV per Sr atom), fcc Au, α-Ga and rhombohedral Bi.", "No lower state came from starting with parallel spins."]}, "run_times": {"relaxation_and_ground_state": ["The learned potential PET-MAD, first guess at the structure, which DFT may not use (10 atoms): 13 s on 4 vCPUs (AMD EPYC).", "r²SCAN single point, 5 runs (10 atoms): from 15 s (144 k-points, light settings) to 33 s (384 k-points) on 4 vCPUs (AMD EPYC), summing to 1.9 min.", "r²SCAN relaxation (10 atoms, 192 k-points, 5 steps): 14 s on 16 vCPUs (AMD EPYC).", "r²SCAN single point with band energies (10 atoms, 196 k-points, bands at 121 k-points): 18 s on 16 vCPUs (AMD EPYC).", "r²SCAN single point with density of states (10 atoms, 147 k-points, 1,176-point k-mesh for the density of states): 14 s on 16 vCPUs (AMD EPYC).", "r²SCAN+SOC single point with density of states (10 atoms, 147 k-points, 1,176-point k-mesh for the density of states): 46 s on 16 vCPUs (AMD EPYC).", "Together these used 33 vCPU-minutes."]}}